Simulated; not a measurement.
{"formula": "EuMgH4", "space_group": "Cmc2_1", "property": "electric field gradients and quadrupole couplings", "method": {"name": "r²SCAN", "program": "dft", "known_error": "In our tests on 74 crystals, none a known magnet or with a U, 83 quadrupole couplings lay typically 10% from the measured ones, but small ones can be far off, and in four salts with nearly degenerate d orbitals Fe's Mössbauer splittings were mostly 1.6 to 3 times too large."}, "notes": ["The gradients are for atoms at rest. Vzz is the tensor's principal value of largest size. A coupling is the size of eQVzz/h, for the isotope's tabulated quadrupole moment Q (Stone, IAEA, INDC(NDS)-0833, 2021). A site's number counts its element's sites in the structure's order.", "Spin–orbit coupling is left out, which can move the gradients at and beside Eu. In our tests it moved some heavy elements' by next to nothing, and Bi's in Bi₂Se₃ by over half.", "We haven't compared a gradient at Eu with measurement, so the known error doesn't cover it.", "The gradients are those of the magnetic state, whose order, uneven filling of the orbitals or slight distortion can give a site a gradient or an asymmetry that the structure's symmetry forbids. Where it makes a site's atoms differ, the largest is given. An NQR line leaves out the hyperfine field of that order, which would split it.", "Our tests had no ²H.", "The remaining notes are on the crystal's structure and ground state.", "r²SCAN can make the volume of a compound of divalent Eu 5% too small.", "r²SCAN puts europium's filled 4f states too high, so the real gap may be much wider than r²SCAN's.", "r²SCAN can choose the wrong magnetic order, or give one to a crystal that really has none."], "caution": "Some of these results are doubtful; see the notes after them.", "structure": {"cell": {"a": 3.863, "b": 13.105, "c": 5.542}, "sites": [["Eu", "4a", 0, 0.1516, 0], ["Mg", "4a", 0, 0.4163, 0.0505], ["H", "4a", 0, 0.068, 0.5965], ["H", "4a", 0, 0.2971, 0.2522], ["H", "4a", 0, 0.3322, 0.7725], ["H", "4a", 0, 0.4555, 0.4028]], "relaxed_in": "r²SCAN", "starting_structure": "a calculated one from the Materials Project"}, "values": {"sites": {"Eu": {"Vzz_1e21_V_per_m2": 12.5, "asymmetry": 0.32, "isotope": "151Eu", "quadrupole_coupling_size_MHz": 274, "highest_NQR_line_MHz": 80.6}, "Mg": {"Vzz_1e21_V_per_m2": -0.91, "asymmetry": 0.69, "Vzz_axis": "towards a neighbouring H", "isotope": "25Mg", "quadrupole_coupling_size_MHz": 4.37, "highest_NQR_line_MHz": 1.22}, "H1": {"Vzz_1e21_V_per_m2": 0.56, "asymmetry": 0.34, "isotope": "2H", "quadrupole_coupling_size_MHz": 0.039, "highest_NQR_line_MHz": 0.032}, "H2": {"Vzz_1e21_V_per_m2": 0.152, "asymmetry": 0.99, "isotope": "2H", "quadrupole_coupling_size_MHz": 0.01, "highest_NQR_line_MHz": 0.01}, "H3": {"Vzz_1e21_V_per_m2": 0.32, "asymmetry": 0.41, "isotope": "2H", "quadrupole_coupling_size_MHz": 0.022, "highest_NQR_line_MHz": 0.019}, "H4": {"Vzz_1e21_V_per_m2": 0.4, "asymmetry": 0.0, "isotope": "2H", "quadrupole_coupling_size_MHz": 0.028, "highest_NQR_line_MHz": 0.021}}}, "ground_state": {"method": "r²SCAN", "program": "dft", "energy_above_hull_meV_per_atom": 0, "magnetic_order": "ferromagnetic"}, "notes_on_the_results": {"notes": ["Where the asymmetry is near 1, Vzz's sign and axis say little.", "The remaining notes are on the crystal's structure and ground state.", "Learned potentials relaxed some other structures of this formula and put them higher, and DFT didn't calculate them, so one may still be lower."]}, "run_times": {"this_property": ["r²SCAN single point with electric field gradients (12 atoms, 320 k-points, spin-polarised): 25 s on 16 vCPUs (AMD EPYC)."]}}